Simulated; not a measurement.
{"formula": "Cu4FeGe2S7", "space_group": "C2", "property": "surface energy and band edges", "of": {"face": "(0 0 1)", "terminations": ["half a plane of Cu, with S at 0.55 Å and Cu at 1.10 Å beneath it as cut", "half a plane of Cu, with S at 0.64 Å and Ge at 1.24 Å beneath it as cut"]}, "method": {"name": "r²SCAN on a slab", "program": "dft"}, "notes": ["The cut leaves half of one plane on each side, and a face that ends in a whole plane can have very different values.", "The cut breaks 9.6 Cu–S (2.27 to 2.30 Å) and 3.2 Ge–S (2.33 Å) bonds per nm², for the two new faces together.", "The slab's two sides differ, so its energy and stress are their means, and any pair of numbers is in the order of the terminations.", "The slab is bare and stoichiometric. A learned potential (PET-OMat) chose its cut.", "The remaining notes are on the crystal's structure and ground state.", "r²SCAN can choose the wrong magnetic order, or give one to a crystal that really has none."], "caution": "Some of these results are doubtful; see the notes after them.", "values": {"mean_surface_energy_J_per_m2": null, "ionisation_energy_eV": null, "electron_affinity_eV": null}, "structure": {"cell": {"a": 11.708, "b": 5.315, "c": 8.343, "beta": 98.55}, "sites": [["Cu", "4c", 0.1422, 0, 0.4335], ["Cu", "4c", 0.2118, 0.5029, 0.1429], ["Fe", "2a", 0, 0.0105, 0], ["Ge", "4c", 0.0754, 0.5195, 0.7167], ["S", "2b", 0, 0.2617, 0.5], ["S", "4c", 0.0705, 0.7556, 0.2168], ["S", "4c", 0.1445, 0.2593, 0.9229], ["S", "4c", 0.2171, 0.7508, 0.6444]], "relaxed_in": "r²SCAN", "starting_structure": "a calculated one from the Open Quantum Materials Database", "slab": {"atoms": 84, "thickness_A": 24.8, "surface_cell": {"a": 6.43, "b": 9.89, "gamma": 101.9}}}, "ground_state": {"method": "r²SCAN", "program": "dft", "energy_above_hull_meV_per_atom": 0, "magnetic_order": "antiferromagnetic"}, "notes_on_the_results": {"notes": ["As cut, the slab has an electric field inside, from a polar cut or from charge that passes between its sides, and it wasn't relaxed. Another termination of this face needn't have one. Such a field tilts a slab's levels, and makes its energy depend on its thickness. So its figures are unreliable, and none is given as a value.", "The remaining notes are on the crystal's structure and ground state.", "Without a U, the gap in r²SCAN of a compound with moments on an open d shell can be several times too narrow."], "on_the_method": {"known_error": "None applies, since it gives no value."}}, "run_times": {"this_property": ["The learned potential PET-OMat, first guess at the structure, which DFT may not use (28 atoms): 10 s on 4 vCPUs (AMD EPYC).", "The learned potential PET-OMat, screening and relaxations of candidate slabs, 7 runs: from 13 s (at most 96 atoms) to 5.3 min (at most 172 atoms, 8 faces) on 16 vCPUs (AMD EPYC), summing to 14 min.", "r²SCAN relaxation in a fixed cell, 5 runs (spin-polarised, cell with vacuum): from 1.9 min (56 atoms, 9 k-points, 5 steps) to 11 min (140 atoms, 6 k-points, 6 steps) on 16 vCPUs, summing to 32 min.", "r²SCAN relaxation in a fixed cell, 2 runs (12 k-points, spin-polarised, cell with vacuum, 5 steps): 7.5 min (112 atoms) and 19 min (168 atoms) on 32 vCPUs.", "r²SCAN single point, 2 runs (24 k-points, spin-polarised, cell with vacuum): 13 min (112 atoms) and 25 min (168 atoms) on 32 vCPUs (Intel Xeon).", "r²SCAN single point, 16 runs (spin-polarised): from 41 s (56 atoms, 4 k-points, cell with vacuum) to 21 min (84 atoms, 54 k-points, cell with vacuum) on 16 vCPUs (AMD EPYC), summing to 85 min.", "r²SCAN single point with band energies (168 atoms, 24 k-points, bands at 14 k-points, spin-polarised, cell with vacuum): 39 min on 32 vCPUs (Intel Xeon).", "r²SCAN single point with band energies, 4 runs (spin-polarised): from 17 s (28 atoms, 18 k-points, bands at 1 k-point) to 16 min (140 atoms, 9 k-points, bands at 14 k-points, cell with vacuum) on 16 vCPUs (AMD EPYC), summing to 24 min.", "HSE06 single point with band energies (28 atoms, 18 k-points, bands at 6 k-points, spin-polarised): 97 s on 32 vCPUs (AMD EPYC).", "HSE06 single point, 2 runs (4 k-points, spin-polarised, cell with vacuum): 6.7 min (56 atoms) and 24 min (84 atoms) on 16 vCPUs (AMD EPYC).", "Together these used 106 vCPU-hours.", "These runs were for 5 cuts of its faces together."]}}